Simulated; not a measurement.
{"film": "amorphous In–Zn oxide (In:Zn = 1:2)", "defect": "an added O₂ molecule", "series": "O₂ molecules in amorphous In–Zn oxide (In:Zn = 1:2), from site to site", "method": "Plane-wave PAW DFT in our DFT code, at the one k-point (¼, ¼, ¼) and at the film's own fixed lattice. r²SCAN found the structures, with the middle of a smooth cutoff at 330 eV in the searches and then at 540 eV. HSE06, DD-PBE0 and HISS are single points at those structures, at 510 eV. DD-PBE0 has 1/ε∞ = 0.249 of exact exchange, by the film's calculated ε∞, and HISS is a double range-separated hybrid. An even number of electrons was relaxed without spin, and then tested for a lower magnetic state in r²SCAN, but not in the hybrids. \"HSE06, relaxed\" is no single point, but has each structure converged again in HSE06. At each charge DFT relaxed starting structures about the site. Where a first round of those gave a form of the wanted sort, with an even number of electrons, a learned potential proposed more. The lowest form of that sort was taken, which needn't be the lowest in the cell. Where hops were searched, it then settled, step by step, into any lower minimum that it reaches with its charge kept, either over less than 0.2 eV or, if that minimum is no hop away, by a way no higher than its lowest hop. The film wasn't annealed about it. The two added O stay bonded: as a molecule at 0, a superoxide at −1 and a peroxide at −2. Unlike other even forms, the molecule was relaxed with spin, as a triplet, and has to keep at least 1.4 of its spin of 2 on its own atoms. Two separate added O may lie lower, and so may the charge −4, as two oxide ions. The first starts lay within about 3.5 Å of the chosen O, and were followed wherever they relaxed to. No dispersion correction was added, which would lower a molecule's energy in the film. Its turning and rattling are treated as harmonic vibrations, which is crude in a wide void. A formation energy has the Fermi level at the same method's conduction edge, counts O from ½O₂ at rest, and has Kumagai and Oba's correction for a charge's images. A level (q/q′) is the Fermi level at which those charges' lowest forms tie. Unless they say otherwise, levels are counted from the same method's conduction edge in the perfect cell, with its atoms at rest, so a positive one is in the band. The valence edge is that cell's highest filled level, and a level under it means that the holes would rather be in the band. Two charges' forms may lie at different places, and what is calculated from both then includes the energy of that move. The edges are from a 2×2×2 mesh through Γ. Electrons that spread over more than a quarter of the atoms are the band's, and give no value. Atoms' charges and spins, lengths and harmonic wavenumbers are r²SCAN's, the last with all but the defect's own atoms held. A free energy adds the ideal gases, those atoms' modes and an O₂'s spin states, less the chosen O's three modes for each O of the film that those atoms include or replace, and no other change in the film's vibrations or edges. To see whether the glass itself had relaxed, each of r²SCAN's forms was undone and relaxed, which can miss a gain. A form one hop away wasn't, and may include one. It's the end of a hop that was recorded, and others may end lower. In, Ga and Zn count as bonded to O, F or N within 2.65, 2.35 and 2.5 Å, and to Cl within 0.35 more. Two anions are bonded within 2.1 Å, or 2.3 with Cl. A metal's count of O leaves out an added O₂. Its bond to O is broken or made if it passes that length by 0.15 Å on both sides. Coordinates are in Å from the middle of the defect's anions, or from the O that has most of a lone hole, as are a form's distances to the chosen site and to other forms. The film's change leaves out any atom that is added or taken out, with its bonds.", "film's_making": "The film is modelled by 7 cubic, periodic and stoichiometric cells of 156 atoms, with no surface and no hydrogen of their own. A learned potential cooled each from a melt, at 10 K/ps from 1,900 to 700 K, at no pressure. 1 more of this film's cells was dropped for beginning to crystallise. r²SCAN relaxed the cells to zero pressure, though a cube keeps a shear stress of about 1 GPa, and aged them: it put a vacancy (neutral, and +2) or a proton at each O, or a hydride beside each metal atom, relaxed, undid that and relaxed again, and kept any form that was over 0.04 eV lower with no O–O or metal–metal bond. A wider search can still find lower ones. A sputtered or ALD film isn't made so, and its structure may differ.", "known_errors": "At 30 sites of ten such defects in three compositions, r²SCAN's search was repeated with up to twice the starts and other random shakes. Of their 55 forms, 51 kept their energy within 0.05 eV. The other four differed by 0.3 to 0.5 eV (20 to 35% of r²SCAN's mean gap), two each way, so a search can miss a lower form. In cells four times as large, relaxed again in r²SCAN at the lower cutoff and with no new search, 55 formation energies moved by 0.13 eV, and 39 levels by 0.12 (root mean squares; both about 9% of that gap). Those of charged added O, of two holes and of two trapped electrons moved by up to 0.5. At the same structures, 16 r²SCAN levels differed in VASP by 0.04 eV, and 47 formation energies by 0.08 (root mean squares; 3 and 6% of that gap). From each method's conduction edge, 27 two-electron levels of added O, and of N, F or Cl in an O's place, lay on average 0.60 eV higher in r²SCAN than in the RPA with G₀W₀'s edge, and 0.42 higher in HSE06 (20 and 14% of G₀W₀'s gap). DD-PBE0's and HISS's differed from the RPA's by 2 and 4% of it (root mean squares).", "lab_check": "No energy or level of this defect in an amorphous film was compared with a measurement, so those and their trends with composition are unchecked. We found no sound measured energy of a peroxide of In, Ga or Zn. In crystals, the enthalpies of making Li₂O₂, SrO₂ and BaO₂ from their metals' oxides and O₂ were compared with measured ones, at 298 K and with r²SCAN's harmonic modes. HSE06's were too high by 0.29 eV for each added O (a root mean square; 49% of their size), which misses our bar of 0.2 eV, DD-PBE0's by 49%, HISS's by 41% and r²SCAN's by 27%. HSE06's changes between metals were off by 17% of the measured changes, within our bar of 50%. HSE06's gap of amorphous InGaZnO₄ is 21% under measured ones, and DD-PBE0's and HISS's are 8 to 9% over.", "cell": {"atoms": "In24 Zn48 O84", "side_Å": 12.46, "film's_density_g/cm³": 6.17}, "site": "cell 1, site 149, an O that was chosen beside its cell's widest void", "cell's_gap_eV": {"r²SCAN": 0.96, "HSE06": 2.05, "DD-PBE0": 2.73, "HISS": 2.94, "HSE06, relaxed": 2.13}, "calculated_static_permittivity_in_the_correction": 14.1, "charges": [{"charge": "0", "starting_structures": "28, of which 4 shared their charge with a band, or had another spin on the molecule", "it_is": "a triplet O₂ molecule", "bonds": ["O–O at 1.222 Å"], "its_anions": [{"atom": "O", "its_metals_(and_how_many_O_each_has)": "In at 2.52 Å (5 O), In at 2.55 Å (5 O)", "Bader_charge_e": -0.16, "spin": 0.8}, {"atom": "O", "its_metals_(and_how_many_O_each_has)": "Zn at 2.49 Å (4 O)", "Bader_charge_e": -0.1, "spin": 0.82}], "from_the_chosen_site_Å": 2.11, "film's_change": {"furthest_move": "O by 0.59 Å", "move_over_0.5_Å": "1 O"}, "atoms_within_3.5_Å_xyz": "O 0.56 0.21 0.13; O -0.56 -0.21 -0.13; O -0.58 -0.43 2.50; O 2.15 -0.63 -1.34; O -0.75 2.47 -1.04; O 0.15 -2.79 -0.50; Zn -0.86 -1.91 -1.94; In 1.21 0.66 2.53; In 1.38 2.46 -0.75; In -2.61 1.42 -0.63; O -2.67 -0.54 -1.51; O 1.60 2.41 1.34; In -0.54 -2.49 1.99; O -0.41 -0.52 -3.18; Zn 1.43 -0.01 -3.00; O -2.62 1.47 1.42; Zn 1.96 -2.51 -1.21; O -2.55 -1.96 1.26", "its_own_atoms'_wavenumbers_cm⁻¹": [1413, 281, 218, 191, 189, 131], "formation_energy_eV": {"r²SCAN": 1.23, "HSE06": 1.78, "DD-PBE0": 1.76, "HISS": 1.64, "HSE06, relaxed": 1.71}, "to_add_for_a_free_energy_eV": {"against": "0.2 bar of O₂", "100 °C": 0.67, "250 °C": 0.92}}, {"charge": "−1", "starting_structures": "14, of which 2 shared their charge with a band, or had another spin on the molecule", "it_is": "a superoxide ion", "bonds": ["O–O at 1.330 Å"], "its_anions": [{"atom": "O", "its_metals_(and_how_many_O_each_has)": "In at 2.35 Å (5 O)", "Bader_charge_e": -0.39, "spin": 0.45}, {"atom": "O", "its_metals_(and_how_many_O_each_has)": "Zn at 2.16 Å (3 O), In at 2.30 Å (5 O)", "Bader_charge_e": -0.47, "spin": 0.4}], "from_the_chosen_site_Å": 1.39, "film's_change": {"furthest_move": "O by 1.44 Å", "move_over_0.5_Å": "2 O and 1 Zn", "bonds_broken": "1 Zn–O", "bonds_made": "1 In–O and 1 Zn–O"}, "atoms_within_3.5_Å_xyz": "O -0.33 0.30 -0.49; O 0.33 -0.30 0.49; Zn 0.98 -2.21 -0.28; In 0.48 2.50 -0.65; O 1.75 -1.10 -1.66; In 0.39 0.75 2.53; O -0.86 -2.65 -0.30; O -1.44 -0.29 2.52; Zn 0.67 -0.04 -2.87; O 0.77 2.52 1.41; Zn -1.65 -1.72 -1.84; In 2.99 0.00 -0.31; O 2.38 0.15 2.00; O -1.63 2.64 -1.01; O 0.59 1.89 -2.68; O 2.62 2.04 -0.57; In -1.41 -2.35 2.03; O -1.19 -0.41 -3.17", "its_own_atoms'_wavenumbers_cm⁻¹": [1141, 416, 260, 229, 209, 195], "highest_filled_Kohn–Sham_level,_where_it's_over_the_valence_edge_and_lies_at_the_defect,_from_the_conduction_edge_eV": {"r²SCAN": -0.75, "HSE06, relaxed": -1.85}, "formation_energy_eV": {"r²SCAN": 0.75, "HSE06": 1.0, "DD-PBE0": 0.68, "HISS": 0.35, "HSE06, relaxed": 0.96}, "of_which_the_images'_correction_in_r²SCAN_eV": 0.06, "to_add_for_a_free_energy_eV": {"against": "0.2 bar of O₂", "100 °C": 0.71}}, {"charge": "−2", "starting_structures": "40", "it_is": "a peroxide ion", "bonds": ["O–O at 1.475 Å"], "its_anions": [{"atom": "O", "its_metals_(and_how_many_O_each_has)": "In at 2.21 Å (4 O), In at 2.27 Å (5 O), Zn at 2.45 Å (4 O)", "Bader_charge_e": -0.72}, {"atom": "O", "its_metals_(and_how_many_O_each_has)": "Zn at 2.10 Å (3 O), In at 2.30 Å (4 O), In at 2.34 Å (5 O)", "Bader_charge_e": -0.71}], "from_the_chosen_site_Å": 1.13, "film's_change": {"furthest_move": "O by 1.61 Å", "move_over_0.5_Å": "5 O, 1 In and 1 Zn", "bonds_broken": "4 In–O and 1 Zn–O", "bonds_made": "3 In–O and 2 Zn–O"}, "atoms_within_3.5_Å_xyz": "O -0.46 0.30 -0.50; O 0.46 -0.30 0.50; Zn 0.61 -2.23 -0.30; In 0.18 2.47 -0.65; In 2.53 -0.05 -0.47; O 1.40 -1.28 -1.80; In -2.55 0.69 0.08; In -0.10 0.62 2.57; O -1.89 -0.29 1.96; Zn 0.25 -0.10 -2.82; O 0.34 2.42 1.46; O -1.22 -2.73 -0.27; O 2.27 2.01 -0.55; O 1.86 0.13 2.61; O 0.18 1.84 -2.69; O -2.00 2.51 -0.88; Zn -2.05 -1.95 -1.88", "its_own_atoms'_wavenumbers_cm⁻¹": [882, 476, 392, 338, 312, 273], "formation_energy_eV": {"r²SCAN": 0.32, "HSE06": 0.29, "DD-PBE0": -0.33, "HISS": -0.96, "HSE06, relaxed": 0.23}, "of_which_the_images'_correction_in_r²SCAN_eV": 0.31, "to_add_for_a_free_energy_eV": {"against": "0.2 bar of O₂"}}], "between_the_charges'_forms_in_r²SCAN_Å": {"0 and −1": 0.8, "0 and −2": 1.2, "−1 and −2": 0.4}, "levels_from_the_conduction_edge_eV": {"(0/−2)": {"r²SCAN": -0.45, "HSE06": -0.74, "DD-PBE0": -1.05, "HISS": -1.3, "HSE06, relaxed": -0.74}, "(0/−1)": {"r²SCAN": -0.48, "HSE06": -0.78, "DD-PBE0": -1.08, "HISS": -1.3, "HSE06, relaxed": -0.76}, "(−1/−2)": {"r²SCAN": -0.43, "HSE06": -0.71, "DD-PBE0": -1.01, "HISS": -1.3, "HSE06, relaxed": -0.72}}, "correlation_energy_U,_the_second_electron's_level_less_the_first's_eV": {"r²SCAN": 0.05, "HSE06": 0.07, "DD-PBE0": 0.07, "HISS": -0.01, "HSE06, relaxed": 0.03}, "stablest_of_these_charges_at_the_conduction_edge,_before_any_hop": {"r²SCAN": "−2", "HSE06": "−2", "DD-PBE0": "−2", "HISS": "−2", "HSE06, relaxed": "−2"}, "those_methods_agree_on_it": true, "repeats": [{"method": "r²SCAN in VASP 6.6.1, with its usual PAW potentials (In_d, Ga_d, Zn and O), at 600 eV and at the same k-point and structures. Where a filled level lies within 0.5 eV of the conduction edge, the lower of a singlet and a triplet is taken. A charged cell's PBEsol start warns of BRMIX, as it begins from neutral atoms. The gases, the alignment, the gap and the edge are VASP's own, the last two from a run at Γ alone.", "cell's_gap_eV": 0.94, "formation_energy_by_charge_eV": {"−2": 0.25}}], "notes": ["At charge −2, the film doesn't go back once the defect is undone, but in r²SCAN stays 0.39 eV over where it began."], "note_on_the_runs": "A run of rough relaxations has up to four, with the time of all and the steps of the longest.", "run_times": ["rough r²SCAN relaxations of a search, in our DFT code, 7 runs (158 atoms): 595 to 1,999 s each on 8 vCPUs (AMD EPYC, Intel Xeon).", "rough r²SCAN relaxations of a search, in our DFT code, 30 runs (156 to 158 atoms): 130 to 1,720 s each on 4 vCPUs (AMD EPYC, Intel Xeon).", "relaxations with a learned potential, and not DFT, 2 runs (158 atoms): 6 s each on one shared H100.", "r²SCAN relaxation and single point, in our DFT code (158 atoms): 526 s on 16 vCPUs (AMD EPYC).", "single points in HSE06, DD-PBE0, HISS, with the search for lower states, in our DFT code, 3 runs (158 atoms): 39 to 290 s each on one H100.", "HSE06 relaxation and single point, in our DFT code, 3 runs (158 atoms): 27 to 91 s each on one H100.", "r²SCAN force constants by finite differences, in our DFT code, 4 runs (156 to 158 atoms): 195 to 1,013 s each on 8 vCPUs (AMD EPYC).", "r²SCAN relaxation and single point, in our DFT code, 4 runs (156 to 158 atoms): 233 to 962 s each on 8 vCPUs (AMD EPYC, Intel Xeon).", "the molecule O₂ in each method, in our DFT code (2 atoms): 65 s on one H200.", "rough r²SCAN relaxations of a search, in our DFT code (156 atoms): 11 s on one H200.", "r²SCAN relaxation and single point, in our DFT code (156 atoms): 20 s on one H200.", "single points in HSE06, DD-PBE0, HISS, with the search for lower states, in our DFT code (156 atoms): 81 s on one H200.", "HSE06 relaxation and single point, in our DFT code (156 atoms): 23 s on one H200.", "single points in r²SCAN, HSE06, DD-PBE0, HISS, with the search for lower states, in our DFT code (156 atoms): 101 s on one H200.", "single points in HSE06, with the search for lower states, in our DFT code (156 atoms): 31 s on one H200."]}